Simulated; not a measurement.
{"material": "amorphous Ge₃₂Se₃₅Te₃₃", "nominal_atomic_percent": {"Ge": 32.0, "Se": 35.0, "Te": 33.0}, "how_its_cells_were_made": "A learned potential (a NEP) cooled 6 melts of about 100 atoms (starting temperature 1200 K) at 0.7 K/ps, under 0.3 GPa, and another, PET-MAD, annealed them. VASP, in r²SCAN+rVV10 without spin, then relaxed each glass's atoms and volume at 0 K. The melts were cooled under a load, which was chosen to bring six trial glasses near their measured densities. So fast a quench leaves more disorder than a real glass has, and the composition may really crystallise or unmix.", "cell": "Number 3 of 6. One cell's values scatter about the glass's.", "atoms_in_the_cell": {"Ge": 32, "Se": 35, "Te": 33}, "structure": {"method": "A learned potential's quench, last relaxed in r²SCAN+rVV10 by our DFT code.", "cubic_cell_side_angstrom": 14.741, "positions_angstrom": {"Ge": [[2.22, 10.0, 13.08], [11.76, 10.01, 3.23], [0.76, 10.42, 3.33], [7.03, 1.42, 8.76], [13.09, 3.76, 5.08], [11.32, 2.87, 1.76], [14.7, 3.19, 1.09], [7.72, 9.87, 9.21], [2.75, 12.18, 3.11], [7.67, 12.81, 11.82], [6.04, 10.18, 12.33], [5.73, 13.87, 2.03], [4.04, 2.93, 10.16], [14.55, 13.14, 12.88], [3.91, 14.43, 8.47], [9.14, 0.42, 0.33], [13.27, 10.72, 14.48], [2.59, 4.24, 13.36], [10.01, 6.64, 10.34], [6.99, 6.31, 3.42], [9.21, 2.95, 10.22], [11.68, 0.56, 11.44], [2.44, 12.07, 6.28], [0.48, 6.93, 13.02], [6.06, 8.41, 6.2], [8.65, 14.06, 3.81], [2.62, 7.06, 5.13], [13.38, 7.85, 6.05], [9.62, 4.87, 5.34], [1.57, 14.33, 5.82], [10.99, 11.82, 5.64], [13.4, 13.23, 8.92]], "Se": [[8.96, 11.69, 9.9], [11.9, 5.18, 1.56], [6.22, 14.13, 7.89], [3.86, 7.92, 6.98], [5.29, 12.02, 11.17], [6.4, 8.48, 10.62], [9.11, 2.24, 7.92], [10.32, 14.09, 2.1], [7.66, 1.44, 3.96], [0.5, 9.21, 14.65], [7.62, 1.39, 11.07], [9.58, 13.68, 5.97], [4.05, 12.5, 1.13], [11.22, 14.24, 9.4], [2.91, 12.27, 8.58], [6.27, 8.55, 3.84], [11.22, 2.9, 11.44], [8.24, 5.09, 10.57], [6.72, 10.5, 7.12], [12.59, 12.18, 3.87], [2.79, 1.21, 7.03], [5.56, 3.25, 8.39], [0.62, 6.36, 6.26], [2.21, 6.16, 14.65], [13.14, 1.4, 1.27], [7.21, 12.34, 3.08], [9.36, 6.29, 3.34], [7.93, 10.9, 13.47], [3.77, 0.62, 10.67], [0.74, 10.53, 5.84], [9.85, 9.95, 4.67], [9.9, 8.19, 12.18], [11.98, 5.61, 6.16], [9.4, 2.77, 0.43], [4.36, 11.95, 4.95]], "Te": [[0.71, 4.23, 11.45], [9.64, 8.25, 8.24], [13.7, 14.65, 6.34], [0.28, 4.53, 3.37], [6.62, 0.15, 14.55], [4.44, 9.15, 14.17], [9.72, 6.48, 14.02], [4.93, 4.09, 12.31], [13.41, 8.06, 3.38], [12.17, 11.08, 7.79], [6.07, 4.66, 5.25], [14.22, 12.9, 0.72], [7.58, 6.5, 7.18], [13.01, 8.47, 10.72], [0.51, 9.0, 9.27], [2.21, 4.5, 9.19], [2.18, 2.19, 0.17], [12.43, 5.76, 10.13], [10.94, 2.41, 4.3], [2.41, 8.23, 11.15], [11.05, 9.91, 0.73], [14.25, 0.75, 11.88], [6.0, 5.21, 1.28], [13.29, 4.77, 14.21], [13.87, 2.49, 7.24], [2.0, 0.11, 3.31], [12.74, 11.43, 12.02], [10.53, 13.84, 13.29], [2.22, 12.47, 12.29], [4.97, 0.94, 3.74], [6.91, 6.88, 14.11], [2.56, 8.41, 2.95], [3.39, 4.59, 4.49]]}}, "density": {"method": "The volume that VASP's r²SCAN+rVV10 gave after the learned potential's quench.", "known_error": "It was about 4% under the measured density in 32 chalcogenide glasses and films.", "g_per_cm3": 4.82}, "thermal_conductivity": {"method": "Calculated by the harmonic theory of Allen and Feldman, in r²SCAN+rVV10 without spin, by our plane-wave PAW DFT code. That relaxed the cell's atoms again at its volume, to 0.003 eV/Å, and found its force constants by perturbation theory, at 300 eV and Γ. They were interpolated to 4×4×4 wavevectors, with the long-ranged forces of the Born charges. A mode's diffusivity sums its couplings to the others by the heat flux, and we gave that sum's delta function a Gaussian's standard deviation of 0.34 meV, which is four spacings of the lower half of the modes. The modes have Bose–Einstein statistics, and the structure is frozen at every temperature. Anharmonicity, the long free paths of sound waves, any electrons' heat and a film's interfaces are left out.", "known_error": "It usually reads low, and it failed its check on changes. For about 35 chalcogenide glasses and films at room temperature, it gave a median of about 0.75 of the measured value, and 0.6 to 1.15 for eight in ten. Most bulk selenides read about 0.7, as did Ge₂Sb₂Te₅, the best-measured film, while one laboratory's films and two Te-rich glasses mostly read high. It followed the changes among bulk Ge–Ga–Se glasses, but among like tellurides it did worse than assuming none. Other temperatures are unchecked, and many such glasses soften or crystallise below 600 K.", "at_300_k_w_per_m_k": 0.124, "along_x_y_and_z_at_300_k_w_per_m_k": [0.148, 0.111, 0.114], "by_temperature_w_per_m_k": {"100 K": 0.115, "150 K": 0.12, "200 K": 0.123, "250 K": 0.124, "300 K": 0.124, "400 K": 0.125, "500 K": 0.125, "600 K": 0.125}}, "dielectric_response": {"method": "Perturbation theory in r²SCAN+rVV10 by our DFT code, on one shifted k-point, with the ions' part from the harmonic modes at Γ. One soft mode can dominate that part in a cell.", "known_error": "These weren't checked against measurements, and defect levels in a quenched cell's gap can inflate them. In 99 chalcogenide cells the electronic constant was a median 6% above that of a method in VASP, and the static one 9%. In this cell, the program warned that the k-points may be too few for this response.", "electronic_dielectric_constant": 10.3, "static_dielectric_constant": 15.7, "mean_born_charges_e": {"Ge": 2.33, "Se": -1.52, "Te": -0.64}}, "run_times": ["r²SCAN+rVV10 relaxation, perturbation theory with a field and Allen–Feldman sums in our DFT code (100 atoms): 1,282 s on 16 vCPUs (AMD EPYC)."]}